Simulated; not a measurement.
{"formula": "SrLaMnTiO6", "space_group": "P1", "property": "effective masses", "method": {"name": "r²SCAN+U without spin–orbit coupling or phonons, as the bare bands' conductivity masses, averaged over each edge's carriers at 300 K", "program": "The DFT code and BoltzTraP2 26.3.1", "known_error": "We have no test on magnets, whose masses depend strongly on the functional and the U."}, "notes": ["A carrier's mass is the harmonic mean over directions.", "The distance to the next band is the least at one k-point, among the states within 0.1 eV of the edge.", "The moments are held in their order, which a real crystal may have lost at 300 K. Another order, even of nearly the same energy, can halve or double a heavy mass.", "These masses can depend strongly on the U, and with the same U two codes differed by a quarter in one of our tests. Real carriers in such a crystal may hop as small polarons, which are left out.", "The remaining notes are on the crystal's structure and ground state.", "In our tests on oxides, the gap in r²SCAN with a U missed measured ones by 0.5 eV on average, and was about as often too wide as too narrow.", "r²SCAN+U can choose the wrong magnetic order, or give one to a crystal that really has none."], "caution": "Some of these results are doubtful; see the notes after them.", "values": {"electron_mass_mₑ": 1.3, "electron_masses_by_direction_mₑ": {"along [111]": 0.54, "at 27° from the normal to the bc plane": 4.2, "at 24° from the normal to the ac plane": 6.8}, "electron_density_of_states_mass_mₑ": 3.3, "effective_density_of_conduction_states_at_300_K_per_cm3": 1.5e+20, "distance_to_the_next_conduction_band_of_its_spin_eV": 0.32, "hole_mass_mₑ": 1.8, "hole_masses_by_direction_mₑ": {"at 9° from the normal to the ac plane": 1.6, "at 21° from [11−1]": 1.7, "at 11° from [111]": 2.4}, "hole_density_of_states_mass_mₑ": 2.9, "effective_density_of_valence_states_at_300_K_per_cm3": 1.3e+20, "distance_to_the_next_valence_band_of_its_spin_eV": 0.32}, "structure": {"cell": {"a": 5.51, "b": 5.565, "c": 9.524, "alpha": 74.13, "beta": 74.12, "gamma": 60.84}, "sites": [["Sr", "1a", 0, 0, 0], ["Sr", "1a", 0.48, 0.5223, 0.5074], ["La", "1a", 0.2245, 0.2864, 0.2574], ["La", "1a", 0.7437, 0.7652, 0.7489], ["Mn", "1a", 0.1121, 0.1421, 0.6286], ["Mn", "1a", 0.6139, 0.6399, 0.1277], ["Ti", "1a", 0.3683, 0.3757, 0.8817], ["Ti", "1a", 0.8541, 0.9074, 0.3762], ["O", "1a", 0.0079, 0.5422, 0.4854], ["O", "1a", 0.0327, 0.4214, 0.0088], ["O", "1a", 0.2063, 0.7344, 0.7673], ["O", "1a", 0.1993, 0.8706, 0.2539], ["O", "1a", 0.3062, 0.2161, 0.7406], ["O", "1a", 0.4576, 0.5111, 0.0215], ["O", "1a", 0.4634, 0.987, 0.4959], ["O", "1a", 0.5641, 0.9666, 0.9779], ["O", "1a", 0.6622, 0.3074, 0.2726], ["O", "1a", 0.7587, 0.3141, 0.7579], ["O", "1a", 0.7765, 0.7592, 0.2369], ["O", "1a", 0.923, 0.0478, 0.5225]], "relaxed_in": "r²SCAN+U (U = 1.7 eV on Mn and 1.4 eV on Ti)", "starting_structure": "a calculated one from the Alexandria database"}, "ground_state": {"method": "r²SCAN+U", "program": "dft", "energy_above_hull_meV_per_atom": 22, "magnetic_order": "antiferromagnetic"}, "notes_on_the_results": {"notes": ["The gap of these bands, 1.30 eV, is well under HSE06's, 2.74, but HSE06 can overstate the gaps of such compounds, so either may be the nearer.", "The magnetic cell is twice as large as the crystal's primitive cell. That folds the bands, so the next band can be the same one, brought from another wavevector.", "The remaining notes are on the crystal's structure and ground state.", "Another structure of this formula, one from the Materials Project in space group P2/c, lies 12 meV per atom below the crystal."]}, "run_times": {"this_property": ["r²SCAN+U single point with band energies, 6 runs (40 atoms, 84 k-points, spin-polarised): from 2.0 min (bands at 2 k-points) to 9.2 min (bands at 320 k-points) on 16 vCPUs (AMD EPYC), summing to 40 min.", "BoltzTraP2, band interpolation and Boltzmann transport (40 atoms, 8 bands, 562 irreducible k-points): 6 s on 4 vCPUs (AMD EPYC).", "Together these used 11 vCPU-hours."]}}